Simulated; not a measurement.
{"material": "amorphous Sb₆Se₉₄", "family": "infrared chalcogenide glasses", "design": {"base": "Se", "second": "Sb", "second_percent": 6, "third": null, "third_percent": 0, "fourth": null, "fourth_percent": 0}, "nominal_atomic_percent": {"Sb": 6.0, "Se": 94.0}, "method": "One cell of this glass, which learned potentials quenched from the melt and DFT then relaxed. One cell's values scatter about the glass's. The melts were cooled under a load, which was chosen to bring six trial glasses near their measured densities. So fast a quench leaves more disorder than a real glass has, and the composition may really crystallise or unmix. VASP then calculated the cells in r²SCAN+rVV10 at one k-point, without spin. A cell counts as relaxed if no force is over 0.15 eV/Å. A learned potential proposes how the ions follow a strain or a field, and directions in which it slides are pinned. That can leave one cell's modulus a fifth too high. The moduli are Voigt's averages, an upper bound. Neighbours are counted within 0.4 Å of the sum of their covalent radii but not across four-membered rings, and their means are over the atoms. The mean bond length averages each kind of bond's median. The formation energy is from the elements' crystals and molecules, whose runs had their own cutoff and k-meshes, with no correction. The electrons' responses are plain r²SCAN's. The spectrum is of independent electrons on a finer mesh, with the empty bands raised by HSE06's shift. Tauc's line is fitted where α is 100,000 to 400,000 per cm. The index is at 1550 nm, from that spectrum alone. The index leaves out the defects' absorption, below the Tauc gap or under 0.25 eV in r²SCAN. A nearly gapless cell's index can be a fifth from the others'.", "check_against_measurements": {"summary": "Against measurements on chalcogenide films and glasses, this method's mean error, and its root-mean-square error in a change, were: density 3% low and 4% (32 cases, and 1 with no value); Young's modulus 14% low and 20% (32 cases); index 7% high and 11% (18 cases); dielectric constant κ 4% high and 24% (8 cases, and 2 with no value); Tauc gap 22% low and 29% (27 cases). Over amorphous materials of all sorts, they were 1% high and 2% for 50 bond lengths, and 1% high and 13% for 53 coordination numbers. Between like materials the Tauc gap did no better than predicting no change. There were too few cases to judge dielectric constant κ. No formation energy or thermal conductivity was compared.", "properties": {"density": {"bar": "met", "least_change_taken_as_resolved": "10%"}, "Young's modulus": {"bar": "missed, with an error in a change of 20%, against a bar of 13% and 44% for predicting no change", "least_change_taken_as_resolved": "22%"}, "refractive index": {"bar": "missed, with an error in a change of 11%, against a bar of 3.5% and 22% for predicting no change", "least_change_taken_as_resolved": "13%"}, "mean bond length": {"bar": "missed, with an error in a change of 2.7% among films, against a bar of 2% and 22% for predicting no change", "least_change_taken_as_resolved": "4%"}, "mean coordination number": {"bar": "missed, with an error in a change of 13% (15% among films), against a bar of 10% and 69% for predicting no change", "least_change_taken_as_resolved": "17%"}}, "failed": {"Tauc gap, between like materials": "an error in a change of 29%, against a bar of 9% and 24% for predicting no change"}}, "atoms_in_the_cell": {"Sb": 6, "Se": 94}, "density_g_per_cm3": 4.445, "youngs_modulus_gpa": 13.602, "mean_coordination": 2.1, "mean_bond_length_angstrom": 2.42, "formation_energy_ev_per_atom": 0.055, "static_dielectric_constant": 12.026, "refractive_index": 2.848, "tauc_gap_ev": 1.398, "bulk_modulus_gpa": 11.873, "shear_modulus_gpa": 5.195, "electronic_dielectric_constant": 8.579, "hse06_gap_between_levels_at_gamma_ev": 0.689, "failures": [], "structure_from_the_learned_potential": {"cubic_cell_side_angstrom": 14.609, "positions_angstrom": {"Sb": [[1.164, 9.661, 11.79], [4.709, 6.995, 4.548], [4.53, 6.922, 14.132], [13.281, 6.43, 11.62], [7.859, 9.752, 5.022], [10.991, 3.523, 12.792]], "Se": [[13.401, 4.873, 2.132], [6.814, 1.858, 13.379], [9.481, 8.142, 1.193], [1.548, 3.705, 0.353], [6.226, 4.529, 8.692], [1.933, 1.401, 0.863], [0.418, 9.901, 8.087], [8.609, 13.616, 5.352], [11.862, 13.932, 10.211], [5.481, 13.975, 7.237], [13.235, 14.576, 6.785], [9.343, 10.861, 10.266], [10.361, 13.637, 3.733], [14.267, 2.962, 5.349], [1.442, 3.587, 12.655], [4.286, 4.927, 6.237], [7.697, 8.087, 8.341], [13.091, 14.449, 0.903], [5.214, 13.089, 12.418], [6.099, 9.014, 6.837], [8.291, 11.531, 1.259], [9.124, 5.684, 10.803], [5.134, 12.418, 9.054], [1.777, 0.553, 9.261], [13.367, 2.637, 9.99], [12.878, 3.883, 6.983], [11.544, 8.163, 2.441], [7.841, 1.722, 3.815], [13.823, 12.143, 4.492], [3.666, 4.223, 11.961], [2.888, 5.736, 10.285], [4.318, 11.592, 5.186], [8.505, 14.269, 11.328], [0.595, 8.021, 9.448], [1.91, 14.428, 11.474], [13.797, 8.352, 4.869], [2.482, 7.932, 5.604], [7.823, 0.355, 0.279], [3.958, 9.207, 2.555], [4.165, 1.89, 3.248], [11.074, 2.358, 0.71], [2.513, 12.516, 0.071], [10.09, 0.442, 14.372], [10.897, 3.002, 5.913], [0.375, 13.101, 6.414], [4.585, 7.32, 10.328], [1.034, 2.815, 9.488], [13.952, 12.193, 0.677], [11.14, 4.627, 10.11], [4.85, 12.718, 0.111], [11.72, 9.163, 5.495], [8.875, 6.069, 5.821], [0.321, 4.709, 3.933], [5.941, 3.511, 0.193], [7.546, 3.995, 10.686], [4.078, 0.5, 12.142], [6.706, 1.037, 8.245], [7.63, 5.502, 3.883], [2.41, 6.106, 7.126], [11.862, 9.717, 7.77], [4.06, 8.671, 12.19], [14.556, 7.988, 13.322], [2.335, 7.633, 1.825], [11.537, 5.902, 3.112], [10.143, 11.539, 2.783], [0.186, 0.68, 2.245], [1.976, 10.256, 14.372], [7.581, 9.319, 10.34], [2.691, 10.322, 7.58], [11.436, 7.527, 8.649], [5.9, 2.331, 4.848], [2.823, 0.494, 4.555], [8.813, 3.78, 2.856], [9.938, 8.932, 13.722], [7.594, 5.163, 0.315], [3.033, 12.889, 3.735], [10.19, 0.993, 10.369], [9.111, 4.011, 6.958], [6.179, 11.182, 3.674], [3.432, 5.676, 2.664], [11.492, 8.211, 10.877], [6.971, 6.751, 13.264], [11.633, 13.32, 7.979], [9.123, 11.306, 13.752], [12.704, 11.429, 13.49], [8.294, 12.832, 9.496], [2.843, 12.092, 9.213], [13.23, 2.188, 12.347], [5.733, 8.628, 1.047], [11.971, 5.72, 13.774], [5.048, 2.577, 9.036], [13.943, 11.62, 11.527], [0.279, 10.277, 3.788], [8.988, 11.619, 6.48]]}}, "structure_relaxed_by_dft": {"cubic_cell_side_angstrom": 14.496, "positions_angstrom": {"Sb": [[1.084, 9.404, 11.802], [4.732, 6.975, 4.373], [4.174, 7.031, 13.957], [13.082, 6.229, 11.587], [7.734, 9.619, 5.013], [10.856, 3.371, 12.772]], "Se": [[13.368, 4.686, 2.158], [6.866, 1.936, 13.309], [9.447, 8.052, 1.251], [1.423, 3.543, 0.431], [6.21, 4.649, 8.465], [1.993, 1.257, 0.798], [0.34, 9.966, 8.044], [8.426, 13.464, 5.388], [11.803, 13.664, 10.097], [5.45, 13.897, 7.315], [13.111, 14.474, 6.704], [9.315, 10.777, 10.195], [10.256, 13.431, 3.842], [14.298, 2.906, 5.378], [1.269, 3.626, 12.603], [4.332, 4.898, 6.031], [7.742, 7.991, 8.264], [12.969, 14.085, 1.037], [5.171, 13.119, 12.379], [6.007, 8.842, 6.848], [8.248, 11.421, 1.286], [9.001, 5.613, 10.794], [5.027, 12.39, 9.129], [1.837, 0.757, 9.112], [13.25, 2.558, 9.946], [12.803, 3.801, 6.934], [11.604, 8.052, 2.339], [7.951, 1.734, 3.714], [13.79, 12.01, 4.553], [3.565, 4.339, 12.057], [2.87, 5.475, 10.073], [4.312, 11.492, 5.21], [8.511, 14.123, 11.38], [0.639, 8.135, 9.431], [2.004, 0.07, 11.338], [13.826, 8.211, 4.913], [2.551, 7.908, 5.487], [7.748, 0.34, 0.311], [3.943, 9.286, 2.509], [4.248, 1.921, 3.288], [11.024, 2.242, 0.83], [2.358, 12.433, 0.034], [10.032, 0.329, 14.352], [10.829, 2.902, 5.884], [0.436, 13.05, 6.448], [4.454, 7.214, 9.942], [0.99, 2.98, 9.386], [13.479, 11.768, 0.663], [11.014, 4.499, 10.101], [4.675, 12.812, 0.157], [11.711, 9.014, 5.409], [8.902, 6.049, 5.688], [0.418, 4.653, 3.946], [5.866, 3.489, 0.257], [7.404, 3.959, 10.506], [4.178, 0.727, 12.003], [6.573, 1.124, 8.374], [7.649, 5.512, 3.718], [2.35, 5.942, 6.823], [11.739, 9.585, 7.704], [3.854, 8.675, 11.7], [14.339, 7.833, 13.343], [2.2, 7.736, 1.846], [11.56, 5.843, 3.136], [10.026, 11.326, 2.902], [0.319, 0.42, 2.211], [2.104, 10.15, 14.218], [7.602, 9.177, 10.289], [2.622, 10.434, 7.538], [11.471, 7.365, 8.559], [6.061, 2.347, 4.825], [2.923, 0.571, 4.648], [8.844, 3.816, 2.679], [9.697, 8.756, 13.594], [7.333, 5.329, 0.24], [3.008, 12.848, 3.821], [10.192, 0.897, 10.327], [9.061, 4.017, 6.876], [6.111, 11.095, 3.614], [3.374, 5.751, 2.416], [11.407, 8.116, 10.789], [6.538, 6.602, 12.904], [11.531, 13.159, 7.841], [9.16, 11.2, 13.699], [12.613, 11.41, 13.024], [8.142, 12.729, 9.522], [2.699, 12.138, 9.229], [13.173, 2.124, 12.326], [5.582, 8.723, 0.847], [11.805, 5.592, 13.737], [4.873, 2.774, 8.801], [14.248, 11.707, 11.395], [0.397, 10.169, 3.833], [8.782, 11.49, 6.549]]}}, "run_times": ["melt and quench on a learned NEP in LAMMPS, and an anneal on PET-MAD-S 1.6, 6 runs (100 atoms): 700 to 732 s each on 4 vCPUs (Intel Xeon).", "r²SCAN+rVV10 relaxation in VASP, 6 runs (100 atoms): 692 to 1,727 s each on 16 vCPUs (AMD EPYC, Intel Xeon).", "r²SCAN response to a field in VASP, 4 runs (100 atoms): 1,828 to 3,746 s each on 16 vCPUs (AMD EPYC, Intel Xeon).", "r²SCAN+rVV10 force constants in VASP, 3 runs (100 atoms): 477 to 1,543 s each on 16 vCPUs (AMD EPYC, Intel Xeon).", "r²SCAN+rVV10 elastic constants in VASP, 6 runs (100 atoms): 804 to 1,468 s each on 16 vCPUs (AMD EPYC, Intel Xeon).", "HSE06 levels in VASP, 4 runs (100 atoms): 191 to 447 s each on 16 vCPUs (AMD EPYC, Intel Xeon).", "r²SCAN optical spectrum in VASP, 4 runs (100 atoms): 431 to 1,025 s each on 16 vCPUs (AMD EPYC, Intel Xeon).", "r²SCAN+rVV10 force constants in VASP, with no result: 467 s on 16 vCPUs (AMD EPYC)."]}